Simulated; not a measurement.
{"formula": "K2ThBr4Cl2", "space_group": "C2/m", "property": "Bader charges", "method": {"name": "r²SCAN+rVV10, with Bader's analysis of the density", "program": "our DFT code", "known_error": "In our tests on over 100 crystals, our DFT code's and VASP's mean charges of an element differed by 0.01 e in the median, and by about 0.3 e at most, in perchlorates, where our DFT code's match a calculation with all the electrons."}, "notes": ["A Bader charge is not an oxidation state: in a salt it's usually smaller, and in an alloy it also counts how the atoms share the space.", "Our own script averages the atoms' charges, and gives any maximum of the density on a bond between two like atoms of a non-metal or metalloid to those atoms.", "The values leave out spin–orbit coupling.", "The remaining notes are on the crystal's structure and ground state.", "The gap of a halide in r²SCAN+rVV10 is typically 25 to 35% too narrow, by our tests."], "values": {"mean_charges_e": {"K": 0.88, "Th": 2.49, "Br": -0.7, "Cl": -0.73}, "mean_basin_volumes_Å3": {"K": 23.8, "Th": 20.5, "Br": 41.6, "Cl": 36.0}}, "structure": {"cell": {"a": 12.831, "b": 7.67, "c": 7.713, "beta": 126.03}, "sites": [["K", "4i", 0.2432, 0, 0.7407], ["Th", "2a", 0, 0, 0], ["Br", "8j", 0.0513, 0.2577, 0.3053], ["Cl", "4i", 0.2473, 0, 0.1477]], "relaxed_in": "r²SCAN+rVV10", "starting_structure": "a calculated one, made by putting other elements into a structure from the Materials Project or the Crystallography Open Database and relaxing it with the learned potential PET-OMat"}, "ground_state": {"method": "r²SCAN+rVV10", "program": "our DFT code", "energy_above_hull_meV_per_atom": 37, "magnetic_order": "none"}, "run_times": {"this_property": ["Our DFT code, r²SCAN+rVV10 single point with Bader charges (9 atoms, 5×5×5 k-mesh): 14 s on 4 vCPUs (AMD EPYC)."]}}